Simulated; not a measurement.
{"series": "C at the asymmetric 52.2° boundary (3 -4 0)/(2 -11 10) (Σ75) of Ir (fcc)", "what_changes": "the coverage", "about": "These values are gathered from the members' own records, and the series may have further members that aren't given here. A pair of members is compared in the methods that have both. The methods disagree on it if two put it in opposite orders, each by more than any stated margin, and it's otherwise too close to tell if one is within that margin. Signs are counted likewise. A percentage is null where the mean size is within the margin. Agreement between methods doesn't show that they're right.", "quantities": [{"quantity": "the added specific resistance at 300 K, in fΩ m²", "methods_and_checks": ["Plane-wave DFT, of one flat boundary in a small repeat, which r²SCAN relaxed from learned potentials' proposals. Clean, it has about 0.59 fΩ m² in r²SCAN. A resistance is from the Landauer transmission, and leaves out the perfect crystals' ballistic one. We found no usable measurement of what a known amount of an impurity adds to a boundary's resistance. On elemental metals' clean boundaries this method missed its lab check, as in earlier studies, since real polycrystals resisted up to several times as much. These energies haven't been compared with measurements."], "members": [{"member": "1.8 per nm²", "r²SCAN": 0.024, "PBEsol": 0.026, "LAK": 0.023, "PBEsol+SOC": 0.022}, {"member": "3.61 per nm²", "r²SCAN": 0.08, "PBEsol": 0.08, "LAK": 0.081, "PBEsol+SOC": 0.073}, {"member": "5.41 per nm²", "note": "The host has changed its form, which the added resistance includes. With the guests taken out again, r²SCAN relaxes it to 1.02 eV a repeat above the clean form, where it has 0.628 fΩ m² against the clean form's 0.587.", "r²SCAN": 0.122, "PBEsol": 0.12, "LAK": 0.125, "PBEsol+SOC": 0.117}], "agreement": {"margin": 0.009, "all methods": {"on_each_member's_sign": {"agree": 3, "disagree": 0}, "on_each_pair's_order": {"agree": 3, "disagree": 0}}, "PBEsol against r²SCAN": {"on_each_member's_sign": {"agree": 3, "disagree": 0}, "on_each_pair's_order": {"agree": 3, "disagree": 0}, "mean_difference": 0.0, "mean_absolute_difference_as_percent_of_the_mean_size": 1.8, "mean_absolute_difference_in_changes_between_members_as_percent_of_their_mean_size": 4.1}, "LAK against r²SCAN": {"on_each_member's_sign": {"agree": 3, "disagree": 0}, "on_each_pair's_order": {"agree": 3, "disagree": 0}, "mean_difference": 0.001, "mean_absolute_difference_as_percent_of_the_mean_size": 2.2, "mean_absolute_difference_in_changes_between_members_as_percent_of_their_mean_size": 4.1}, "PBEsol+SOC against r²SCAN": {"on_each_member's_sign": {"agree": 3, "disagree": 0}, "on_each_pair's_order": {"agree": 3, "disagree": 0}, "mean_difference": -0.00467, "mean_absolute_difference_as_percent_of_the_mean_size": 6.2, "mean_absolute_difference_in_changes_between_members_as_percent_of_their_mean_size": 5.1}}}, {"quantity": "the segregation energy from the bulk, in eV for each guest, which favours the boundary if negative", "methods_and_checks": ["Plane-wave DFT, of one flat boundary in a small repeat, which r²SCAN relaxed from learned potentials' proposals. Clean, it has about 0.59 fΩ m² in r²SCAN. A resistance is from the Landauer transmission, and leaves out the perfect crystals' ballistic one. We found no usable measurement of what a known amount of an impurity adds to a boundary's resistance. On elemental metals' clean boundaries this method missed its lab check, as in earlier studies, since real polycrystals resisted up to several times as much. These energies haven't been compared with measurements."], "members": [{"member": "1.8 per nm²", "r²SCAN": -1.86, "PBEsol": -1.78, "RPBE": -1.62}, {"member": "3.61 per nm²", "r²SCAN": -1.93, "PBEsol": -1.81, "RPBE": -1.69}, {"member": "5.41 per nm²", "note": "The host has changed its form, which the added resistance includes. With the guests taken out again, r²SCAN relaxes it to 1.02 eV a repeat above the clean form, where it has 0.628 fΩ m² against the clean form's 0.587.", "r²SCAN": -1.81, "PBEsol": -1.69, "RPBE": -1.58}], "agreement": {"margin": 0.1, "all methods": {"on_each_member's_sign": {"agree": 3, "disagree": 0}, "on_each_pair's_order": {"agree": 1, "disagree": 0, "too_close_to_tell": 2}}, "PBEsol against r²SCAN": {"on_each_member's_sign": {"agree": 3, "disagree": 0}, "on_each_pair's_order": {"agree": 1, "disagree": 0, "too_close_to_tell": 2}, "mean_difference": 0.107, "mean_absolute_difference_as_percent_of_the_mean_size": 5.7, "mean_absolute_difference_in_changes_between_members_as_percent_of_their_mean_size": null}, "RPBE against r²SCAN": {"on_each_member's_sign": {"agree": 3, "disagree": 0}, "on_each_pair's_order": {"agree": 1, "disagree": 0, "too_close_to_tell": 2}, "mean_difference": 0.237, "mean_absolute_difference_as_percent_of_the_mean_size": 12.7, "mean_absolute_difference_in_changes_between_members_as_percent_of_their_mean_size": null}}}]}